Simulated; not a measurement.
{"formula": "TiVFe2", "space_group": "Fm-3m", "property": "plasma frequency and Fermi velocity", "method": {"name": "r²SCAN", "program": "The DFT code and BoltzTraP2 26.3.1", "known_error": "In our tests on 28 metals, its plasma frequencies missed the measured ones by 13% in the median and were mostly too high, most of all in the magnets Fe and FeSn, at 1.7 and 2.6 times the measured."}, "notes": ["BoltzTraP2 interpolated the bands from 145 irreducible k-points. The sums over the Fermi surface are at 300 K, without spin–orbit coupling. The plasma frequency is Drude's, unscreened. All electrons are taken to have one mean free path λ, which isn't calculated. Correlations that make electrons heavier are left out.", "These are the figures of the magnetic order that is given, and can change much with that order.", "The remaining notes are on the crystal's structure and ground state.", "r²SCAN puts the magnetic metals Cr, Fe and Co too low in energy beside many of their compounds, so one that has been made can seem unstable, most of all where that element is among its competing phases.", "r²SCAN can give a metal moments that are too large, or that the real one lacks, and can choose the wrong order."], "structure": {"cell": {"a": 5.946}, "sites": [["Ti", "4a", 0, 0, 0], ["V", "4b", 0.5, 0.5, 0.5], ["Fe", "8c", 0.25, 0.25, 0.25]], "relaxed_in": "r²SCAN", "starting_structure": "a calculated one from the Alexandria database"}, "values": {"plasma_frequency_eV": 5.33, "rms_fermi_velocity_1e5_m_per_s": 4.67, "resistivity_times_mean_free_path_1e-16_ohm_m2": 8.74, "spin_polarisation_of_current_percent": 49}, "ground_state": {"method": "r²SCAN", "program": "dft", "energy_above_hull_meV_per_atom": 36, "magnetic_order": "ferrimagnetic"}, "notes_on_the_results": {"notes": ["The mean plasma frequency is 4.60 eV for the majority spin and 2.70 eV for the minority spin, which add in squares. In these sums the two spins have 0.33 and 0.33 states per eV and atom, with root-mean-square velocities of 5.68 and 3.35 × 10⁵ m/s. With one relaxation time, the current's spin polarisation is 49%, in favour of the majority spin."]}, "run_times": {"this_property": ["r²SCAN single point with band energies, 3 runs (4 atoms, 16×16×16 k-mesh, spin-polarised): from 13 s (bands at 56 k-points) to 24 s (bands at 320 k-points) on 4 vCPUs (AMD EPYC), summing to 50 s.", "BoltzTraP2, band interpolation and Boltzmann transport, 2 runs (4 atoms, 12 bands): 13 s (56 irreducible k-points) and 17 s (145 irreducible k-points) on 4 vCPUs (AMD EPYC).", "Together these used 5.3 vCPU-minutes."]}}